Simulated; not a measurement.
{"formula": "TiNiRuRh", "space_group": "Pmmm", "property": "optical response and colour of a metal", "method": {"name": "r²SCAN", "program": "dft", "known_error": "In our tests on 21 metals, its reflectance near 633 nm missed the measured one by 4 percentage points in the median, but by 19 to 28 in copper, TiN and AuAl₂, and in an earlier test by 38 in VN."}, "notes": ["The spectrum is that of independent particles, without local fields or spin–orbit coupling. The free electrons' damping isn't calculated, but taken as 0.1 eV. The transitions between bands are smeared by 0.1 eV, and their lifetimes, which would smooth peaks and dips, are left out.", "A reflectance is a flat surface's at normal incidence, and the colour is that of its mirror reflection in daylight. They and ε are means over polarisations. The film is free-standing and has that mean ε, and the sunlight is AM1.5G. The sphere is far smaller than the wavelength, and a value for a range is a mean over photon energy. The dip is the lowest clear local minimum from 390 to 750 nm, and its place is only rough.", "The lowest plasmon is taken as the first energy at which ε₁ rises through zero with an ε₂ under 2, or under 5 if that zero is sharp. The strongest peak of energy loss can lie far higher. Over 8 eV ε₁ often grazes zero, so the plasmon can be many eV wide, and another zero could have counted. Its energy hasn't been tested against measurement."], "values": {"unscreened_plasma_energy_of_free_electrons_eV": 5.73, "least_unscreened_plasma_energy_over_polarisations_eV": 5.14, "polarisation_of_plasmon_and_onset": "along c", "lowest_plasmon_eV": 9.55, "interband_onset_eV": null, "reflectance_percent": {"450 nm": 66, "550 nm": 67, "633 nm": 64, "650 nm": 64}, "permittivity_at_633_nm": {"ε1": 5.0, "ε2": 44}, "dip_in_reflectance": {"wavelength_nm": 720, "reflectance_percent": 62}, "interband_ε2": {"0.5 eV": 55, "0.75 eV": 49, "1 eV": 46, "1.25 eV": 48, "1.5 eV": 41, "2 eV": 44, "3 eV": 26, "5 eV": 7.0}, "colour_CIELAB": {"L*": 85, "a*": -1, "b*": 0, "C*": 1}, "sunlight_absorbed_by_an_opaque_piece_percent": 33, "daylight_through_a_10_nm_film_percent": 9, "width_of_hyperbolic_range_eV": 0.0, "absorption_of_a_small_sphere_in_water_um2_per_um3": {"400 to 700 nm": 7.4, "700 to 1350 nm": 3.2}, "mean_interband_ε2_from_800_to_2500_nm": 47}, "structure": {"cell": {"a": 3.591, "b": 3.796, "c": 3.852}, "sites": [["Ti", "1a", 0, 0, 0], ["Ni", "1g", 0, 0.5, 0.5], ["Ru", "1f", 0.5, 0.5, 0], ["Rh", "1d", 0.5, 0, 0.5]], "relaxed_in": "r²SCAN", "starting_structure": "a calculated one from the Alexandria database"}, "ground_state": {"method": "r²SCAN", "program": "dft", "energy_above_hull_meV_per_atom": 83, "magnetic_order": "none"}, "notes_on_the_results": {"notes": ["The free electrons' plasma energy is 5.73 eV (5.1 along a, 5.9 along b and 6.1 along c). The plasmon is given for light polarised along c, where the crystal conducts best. That polarisation's ε₁ first rises through zero at 1.51 eV, but with an ε₂ of 36 that is too damped to count as a plasmon. The lowest zero that is sharp, or has little loss, is the plasmon at 9.55 eV.", "For light polarised along c, the ε₂ of the transitions between bands is already over 1 at 0.3 eV, the lowest energy that is looked at, so no onset is given. A clear window, in which it stays under 1 just above the plasmon, is looked for only where the plasmon lies under 5 eV.", "At 633 nm, by axis, ε is 8.6 + 44i along a, 9.0 + 49i along b and −2.6 + 38i along c.", "The absorption of a small sphere of it in water has no strong, clear peak between 0.5 and 5 eV, but rises to 55 μm² per μm³ by 5 eV. The sphere's plasmon needs ε₁ near −3.5 and a small ε₂.", "From 0.82 eV to 1.55 eV, ε₁ is negative for one polarisation and positive for another, and that is the widest of several such stretches. But to count as hyperbolic it has to be larger in size than ε₂ in both, and no such range is 0.05 eV wide. Within that stretch it comes nearest at 0.93 eV, where ε is 11 + 42i along a, −9.9 + 66i along b and −11 + 44i along c."]}, "run_times": {"this_property": ["r²SCAN single point with independent-particle optics (4 atoms, 1,134 k-points, 567-point k-mesh for the optics, 71 bands, k·p interpolation between the k-points): 45 s on 4 vCPUs (AMD EPYC)."]}}